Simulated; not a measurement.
{"formula": "Ti3TaRu4", "space_group": "I4/mmm", "property": "optical response and colour of a metal", "method": {"name": "r²SCAN", "program": "dft", "known_error": "In our tests on 21 metals, its reflectance near 633 nm missed the measured one by 4 percentage points in the median, but by 19 to 28 in copper, TiN and AuAl₂, and in an earlier test by 38 in VN."}, "notes": ["The spectrum is that of independent particles, without local fields or spin–orbit coupling. The free electrons' damping isn't calculated, but taken as 0.1 eV. The transitions between bands are smeared by 0.1 eV, and their lifetimes, which would smooth peaks and dips, are left out.", "A reflectance is a flat surface's at normal incidence, and the colour is that of its mirror reflection in daylight. They and ε are means over polarisations. The film is free-standing and has that mean ε, and the sunlight is AM1.5G. The sphere is far smaller than the wavelength, and a value for a range is a mean over photon energy.", "The lowest plasmon is taken as the first energy at which ε₁ rises through zero with an ε₂ under 2, or under 5 if that zero is sharp. The strongest peak of energy loss can lie far higher. Over 8 eV ε₁ often grazes zero, so the plasmon can be many eV wide, and another zero could have counted. Its energy hasn't been tested against measurement."], "caution": "The crystal's structure or ground state is in some doubt; see the notes after the results.", "structure": {"cell": {"a": 4.368, "c": 12.356}, "sites": [["Ti", "2a", 0, 0, 0], ["Ti", "4e", 0, 0, 0.2489], ["Ta", "2b", 0, 0, 0.5], ["Ru", "8g", 0, 0.5, 0.1261]], "relaxed_in": "r²SCAN", "starting_structure": "a guess, made by putting other elements into another crystal's structure, and relaxing or resizing it with learned potentials"}, "values": {"unscreened_plasma_energy_of_free_electrons_eV": 4.43, "polarisation_of_plasmon_and_onset": "none, as they are those of the mean ε", "lowest_plasmon_eV": 10.6, "interband_onset_eV": null, "reflectance_percent": {"450 nm": 63, "550 nm": 57, "633 nm": 56, "650 nm": 55}, "permittivity_at_633_nm": {"ε1": 24, "ε2": 30}, "interband_ε2": {"0.5 eV": 39, "0.75 eV": 33, "1 eV": 22, "1.25 eV": 18, "1.5 eV": 19, "2 eV": 31, "3 eV": 30, "5 eV": 17}, "colour_CIELAB": {"L*": 80, "a*": 1, "b*": -4, "C*": 4}, "sunlight_absorbed_by_an_opaque_piece_percent": 44, "daylight_through_a_10_nm_film_percent": 12, "width_of_hyperbolic_range_eV": 0.0, "absorption_of_a_small_sphere_in_water_um2_per_um3": {"400 to 700 nm": 6.4, "700 to 1350 nm": 3.8}, "mean_interband_ε2_from_800_to_2500_nm": 26}, "ground_state": {"method": "r²SCAN", "program": "dft", "energy_above_hull_meV_per_atom": 1, "magnetic_order": "none"}, "notes_on_the_results": {"notes": ["The free electrons' plasma energy is 4.43 eV (4.5 across c and 4.4 along c). The mean ε₁ first rises through zero at 0.93 eV, but with an ε₂ of 26 that is too damped to count as a plasmon. The lowest zero that is sharp, or has little loss, is the plasmon at 10.60 eV.", "Up to 8 eV, the mean ε₂ of the transitions between bands has local peaks of 42 at 0.6 eV and 40 at 2.7 eV. It is already over 1 at 0.3 eV, the lowest energy that is looked at, so no onset is given. A clear window, in which it stays under 1 just above the plasmon, is looked for only where the plasmon lies under 5 eV.", "Between 0.5 and 5 eV, a small sphere of it in water absorbs with its most prominent peak at 1.09 eV, where its cross-section for each volume is 4.4 μm² per μm³ and ε is 7.2 + 21i. By 5 eV that cross-section has risen further, to 28. The sphere's plasmon needs ε₁ near −3.5 and a small ε₂.", "From 3.42 eV to 3.54 eV, ε₁ is negative for one polarisation and positive for another. But to count as hyperbolic it has to be larger in size than ε₂ in both, and no such range is 0.05 eV wide. Within that stretch it comes nearest at 3.48 eV, where ε is −0.42 + 22i across c and 0.29 + 23i along c.", "The remaining notes are on the crystal's structure and ground state.", "Learned potentials relaxed some other structures of this formula and put them higher, and DFT didn't calculate them, so one may still be lower."]}, "run_times": {"this_property": ["r²SCAN single point with independent-particle optics (8 atoms, 512 k-points, 77 empty bands): 14 min on 4 vCPUs (AMD EPYC)."]}}